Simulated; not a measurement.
{"formula": "BaCu4Sn2", "space_group": "I4/mcm", "property": "relaxed structure and formation energy", "method": {"name": "r²SCAN", "program": "dft", "known_error": "On alloys and other crystals with few anions or none in our tests, it missed measured formation enthalpies by 0.05 eV per atom and volumes by 1.5% on average. Its competing phases and elements may have used any of our builds. Put on one zero, their energies agreed within 0.13 meV per atom in nine of ten, but about one magnetic run in fifty ended in another state."}, "notes": ["A learned potential took the relaxation's first steps, and DFT finished it. No distortion of lower symmetry was looked for, except any that an order of spins or orbitals brings, so the crystal may be unstable against one.", "The values with spin–orbit coupling rest on a further run, with no atom moved. All the others leave it out.", "The hull is built from a list of measured and predicted phases of these elements, in the same method. Most of those were relaxed by a learned potential and then loosely by DFT, which in a few left the potential's cell as it was.", "In our tests the cohesive energies of 22 transition metals missed by 0.4 eV per atom on average, and a compound carries its elements' errors in proportion.", "The states at the Fermi level are averaged over about 0.1 eV.", "The formation energy is relative to bcc Ba, fcc Cu and grey Sn.", "Our list of phases has no other structure of this formula, so none was compared.", "r²SCAN puts grey tin, the reference for Sn, about 0.1 eV per atom too far below white tin, the metal (against the real difference in Mehl et al., arXiv:2010.07168). So a metal's formation energy can be about 0.1 eV too high for each Sn atom, as our fit to measured intermetallics also finds, with a wide scatter. That changes its energy above the hull only where elemental Sn is a competing phase."], "structure": {"cell": {"a": 8.375, "c": 7.728}, "sites": [["Ba", "4a", 0, 0, 0.25], ["Cu", "16l", 0.13, 0.63, 0.1584], ["Sn", "8h", 0.3371, 0.8371, 0]], "relaxed_in": "r²SCAN", "before_relaxation": {"source": "a guess, made by putting other elements into a known structure and scaling its cell", "space_group": "I4/mcm", "cell": {"a": 8.356, "c": 7.973}, "sites": [["Ba", "4a", 0, 0, 0.25], ["Cu", "16l", 0.1356, 0.6356, 0.161], ["Sn", "8h", 0.3394, 0.8394, 0]]}}, "values": {"formation_energy_eV_per_atom": -0.226, "energy_above_hull_meV_per_atom": 72, "cohesive_energy_eV_per_atom": 3.67, "band_gap_eV": 0.0, "states_at_fermi_level_per_eV_per_atom": 0.33, "unenhanced_sommerfeld_coefficient_mJ_per_K2_per_mol_of_atoms": 0.78, "density_g_per_cm3": 7.71, "volume_Å3_per_atom": 19.36, "magnetic_order": "none", "formation_energy_with_spin_orbit_eV_per_atom": -0.225, "band_gap_with_spin_orbit_eV": 0.0, "states_at_fermi_level_with_spin_orbit_per_eV_per_atom": 0.33, "dimensions_of_bonding": 3, "is_polar": false, "nearest_neighbours_Å": {"Cu–Cu": 2.45, "Cu–Sn": 2.67, "Ba–Cu": 3.36}, "neighbours": {"Ba": "8 Cu at 3.36 Å, 8 Sn at 3.68 Å and 2 Ba at 3.86 Å", "Cu": "5 Cu (3 at 2.45 to 2.60 and 2 at 3.08 to 3.18 Å), 4 Sn (1 at 2.67, 1 at 2.74 and 2 at 2.75 Å) and 2 Ba at 3.36 Å", "Sn": "8 Cu (2 at 2.67, 2 at 2.74 and 4 at 2.75 Å) and 4 Ba at 3.68 Å"}, "shortest_distances_of_other_pairs_Å": {"Sn–Sn": 3.86}, "lowest_mixture_of_other_formulas": [{"formula": "Cu", "share_of_atoms": 0.571}, {"formula": "BaSn2", "space_group": "P-3m1", "share_of_atoms": 0.429, "formation_energy_eV_per_atom": -0.696, "structure_is_from": "the Materials Project"}], "energy_above_that_mixture_meV_per_atom": 72}, "notes_on_the_results": {"notes": ["No lower state came from starting with parallel spins."]}, "run_times": {"relaxation_and_ground_state": ["The learned potential PET-MAD, first guess at the structure, which DFT may not use (14 atoms): 16 s on 4 vCPUs (AMD EPYC).", "r²SCAN single point, 5 runs (14 atoms): from 12 s (32 k-points, spin-polarised) to 34 s (7×7×7 k-mesh) on 4 vCPUs, summing to 1.9 min.", "r²SCAN relaxation, 2 runs (14 atoms): 13 s (192 k-points, 5 steps) and 17 s (7×7×7 k-mesh, 4 steps) on 16 vCPUs (Intel Xeon).", "r²SCAN single point with band energies (14 atoms, 192 k-points, bands at 84 k-points): 21 s on 16 vCPUs (Intel Xeon).", "r²SCAN single point with density of states (14 atoms, 4×4×4 k-mesh, 8×8×8 k-mesh for the density of states): 38 s on 4 vCPUs (Intel Xeon).", "r²SCAN+SOC single point with density of states (14 atoms, 4×4×4 k-mesh, 8×8×8 k-mesh for the density of states): 39 s on 16 vCPUs (Intel Xeon).", "Together these used 35 vCPU-minutes."]}}